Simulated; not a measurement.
{"material": "amorphous SiO₂/largely crystalline HfO₂ with an oxide layer of 50% Ba and 50% Tl, at 10.9×10¹⁴ cations/cm²", "family": "thinner and thicker dipole layers between amorphous silica and largely crystalline hafnia", "design": {"dopant": "Tl", "codopant": "Ba", "share": 50, "cations": 12}, "added_cations_1e14_per_cm2": {"Ba": 5.44, "Tl": 5.44}, "method": "Learned potentials made this structure. NEP89 quenched the two films, and PET-MAD relaxed them, and then, with every mass set to 25 u, melted the middle of the stack at 5000 K, held it at 3200 K for 4.5 ps, cooled it to 1400 K in 9 ps and then to 100 K, and relaxed it. r²SCAN at 500 eV (PAW, Γ point, dipole correction) then relaxed it for up to 12 steps, towards 0.12 eV/Å. Atoms tagged 0 stayed where the potentials put them, and those tagged 2 moved as one body. The undoped stacks' and crystalline oxides' values were calculated beforehand in the DFT code, with the same PAW files. A threshold shift is the vacuum step of a blank, which is the same stack with a layer of HfO₂, less this stack's. The blank's layer has as many cations as this one. What HSE06 adds to the blank is taken from a blank with eight. No cell was tested for whether bonds still join the silica to the hafnia.", "check_against_measurements": "At this dose the method failed its check. With La, Al and Y, mean shifts from the blank were 0.37 V off, where predicting no shift gives 0.29, though the three came out in the measured order. From the stack with no layer, which wasn't the check's zero, they were 0.20 V off. The measured values were interpolated or scaled from other doses, and the other elements and quantities are unchecked at this one. No measured shift was compared for Ba. No measured shift was compared for Tl.", "limits": "There is no silicon channel, gate metal or fixed charge, and the layer was put at the interface by hand. The potentials have no explicit long-range electrostatics. PET-MAD's energies favour large dipoles more than r²SCAN's do, so it probably exaggerates differences between layers. The slab's free faces can set its gap. The melt's height is fixed by an assumed volume for each oxide, which the added thickness mostly repeats.", "note": "This is one small glass. Its step scatters from glass to glass by 0.6 to 1.2 V, depending on the layer, so only the mean of many is a prediction. A state's shares are as the DFT code divides it among the atoms, and another division would give other shares.", "zero_of_the_shifts": "The blank only adds HfO₂ to HfO₂, which should shift nothing, yet its vacuum step lies 0.41 ± 0.05 V from that of the stack with no layer, for an unknown cause. So the zero of these shifts is unsure by about that much, and those from the blank were mostly more negative than the measured ones.", "threshold_shift_of_all_cells_V": {"mean": -1.543, "standard_error": 0.081, "cells": 124, "mean_from_the_stack_with_no_layer": -1.138}, "r2SCAN": {"vacuum_step_hafnia_less_silica_eV": 0.207, "slab_gap_eV": 1.983, "highest_filled_state_shares": {"O": 0.64, "Si": 0.01, "Hf": 0.01, "Ba": 0.02, "Tl": 0.33}, "lowest_empty_state_shares": {"O": 0.29, "Si": 0.01, "Hf": 0.0, "Ba": 0.12, "Tl": 0.57}, "threshold_shift_V": -2.091, "largest_force_left_eV_per_angstrom": 0.195, "dopants": {"Ba": {"effective_coordination_number": 4.81, "oxygen_bond_angstrom": 2.649, "share_of_its_oxygens_on_Si": 0.44, "share_of_its_oxygens_on_Hf": 0.56}, "Tl": {"effective_coordination_number": 3.57, "oxygen_bond_angstrom": 2.598, "share_of_its_oxygens_on_Si": 0.74, "share_of_its_oxygens_on_Hf": 0.32}}, "Si_O_Si_bridges": 43, "oxygens_on_one_Si": 10, "O_O_bonds": 0}, "structure_from_the_learned_potentials": {"cell_angstrom": [10.5, 10.5, 31.0], "elements": "O O O Si O O O Si Si Si O O O O Si O O O O O O O O O O Si Si O O O Si Si O Si O O Si O O O Si Si Si O Si O O Si O O O O O O O O Si O Si O O Si Si O Si O Si Si O Si O O O Hf O O Hf O O Hf O O O Hf O O Hf Hf Hf O O Hf Hf O O O Hf Hf O O O O O O O Hf O Hf Hf Hf O O O O O O O Hf O O Hf O O Hf O Hf O O O Hf Hf O Hf O O O O O O O O Hf Hf O Ba Ba Tl O O O Tl Tl Ba Tl Tl O Ba O O Ba O O Ba Tl O", "tags": "100111011010110110000010100110101110001000001010011100100010110000110111221221111112122221112211212222122111121212221111221121111111212112222121111111111111111111111", "positions_angstrom": [[7.97, 0.374, 14.933], [8.244, 7.063, 5.308], [1.873, 1.411, 7.128], [0.257, 7.237, 16.808], [0.75, 6.106, 17.897], [2.506, 6.237, 10.267], [1.326, 9.439, 7.397], [6.864, 6.057, 10.988], [0.109, 3.061, 9.518], [7.905, 9.722, 8.604], [6.277, 4.176, 14.464], [9.821, 8.393, 6.587], [7.554, 7.436, 11.598], [0.624, 8.756, 17.379], [4.308, 3.884, 6.517], [10.304, 2.266, 10.869], [3.887, 4.163, 10.691], [9.495, 9.501, 8.934], [7.973, 9.884, 5.393], [5.726, 4.216, 5.794], [7.394, 2.097, 5.661], [3.8, 10.243, 7.622], [9.792, 0.955, 13.077], [7.485, 3.846, 7.71], [7.514, 5.86, 9.548], [7.238, 3.66, 6.097], [0.405, 1.994, 6.877], [7.488, 2.261, 13.03], [6.993, 4.759, 11.945], [1.698, 5.361, 7.864], [4.172, 8.02, 12.953], [2.68, 9.256, 8.245], [1.739, 3.391, 9.422], [0.482, 1.685, 12.225], [8.834, 4.552, 13.802], [7.784, 0.582, 7.723], [1.443, 4.853, 6.333], [3.001, 4.612, 5.823], [3.762, 6.41, 12.518], [8.394, 4.509, 5.319], [8.338, 4.94, 8.568], [3.43, 1.327, 7.517], [1.965, 6.646, 8.803], [0.536, 7.417, 8.86], [6.902, 8.961, 11.527], [4.382, 4.26, 8.121], [9.569, 4.308, 9.492], [0.031, 8.687, 7.989], [7.431, 8.528, 7.565], [2.525, 9.65, 9.828], [4.093, 0.641, 11.576], [5.41, 8.639, 12.055], [0.649, 3.451, 6.24], [0.347, 5.81, 5.53], [7.03, 9.566, 9.979], [4.195, 2.248, 6.43], [9.213, 5.822, 5.845], [9.158, 5.789, 7.472], [3.893, 5.791, 11.017], [9.852, 1.128, 5.997], [2.881, 8.877, 12.383], [8.206, 0.809, 13.423], [8.248, 0.815, 6.169], [3.086, 7.684, 8.184], [8.273, 8.459, 6.15], [10.147, 2.132, 8.272], [2.835, 10.211, 11.359], [3.391, 3.479, 9.288], [3.798, 1.894, 8.989], [7.419, 3.918, 13.377], [1.47, 0.461, 11.852], [5.322, 6.333, 10.531], [9.123, 1.033, 23.416], [5.199, 9.87, 24.116], [7.143, 7.814, 19.457], [3.925, 2.727, 25.314], [5.398, 6.19, 23.804], [1.512, 2.716, 17.978], [9.431, 7.962, 22.976], [3.778, 4.208, 21.265], [7.69, 9.532, 21.189], [9.885, 5.892, 21.689], [2.076, 7.818, 19.639], [2.819, 7.752, 25.06], [9.998, 7.839, 19.948], [1.031, 4.403, 23.621], [5.292, 2.657, 23.774], [7.753, 0.99, 24.952], [0.361, 6.399, 23.604], [10.234, 10.084, 21.442], [1.869, 0.805, 19.839], [8.688, 0.776, 20.663], [2.579, 4.406, 24.923], [3.38, 9.707, 25.509], [8.926, 3.84, 23.169], [7.133, 6.963, 22.748], [10.46, 2.601, 23.881], [3.398, 0.736, 21.316], [5.998, 8.138, 24.605], [6.847, 5.978, 25.301], [3.785, 4.31, 23.278], [6.313, 4.376, 23.397], [5.576, 2.559, 17.657], [8.713, 9.511, 24.914], [1.124, 8.348, 24.151], [0.817, 6.2, 20.082], [4.959, 2.496, 21.59], [5.95, 9.512, 19.74], [8.857, 4.138, 21.166], [7.974, 7.612, 24.475], [3.119, 2.183, 15.554], [9.121, 2.66, 25.433], [5.052, 4.235, 19.662], [1.448, 2.736, 25.486], [1.549, 6.161, 25.365], [1.103, 0.744, 23.945], [4.832, 9.578, 21.713], [8.351, 7.493, 21.122], [10.13, 2.375, 21.334], [1.824, 6.599, 21.932], [10.21, 9.84, 23.352], [3.852, 7.78, 23.402], [7.638, 2.657, 20.563], [5.885, 2.279, 19.549], [6.136, 0.047, 25.691], [5.817, 6.203, 19.549], [10.199, 4.344, 19.653], [2.436, 2.598, 21.499], [4.702, 6.097, 21.519], [3.387, 7.893, 21.348], [1.136, 2.792, 19.923], [1.093, 6.988, 15.395], [7.885, 4.304, 24.799], [7.592, 5.558, 20.398], [6.416, 0.929, 23.387], [2.224, 9.553, 21.537], [2.27, 4.636, 19.953], [6.646, 2.742, 25.282], [9.277, 6.036, 24.811], [3.802, 0.931, 23.438], [4.004, 6.018, 25.323], [0.816, 9.497, 19.831], [2.678, 1.126, 25.084], [4.561, 0.715, 19.674], [3.614, 7.978, 17.231], [5.558, 0.956, 15.833], [2.602, 0.689, 17.473], [4.598, 7.877, 19.678], [1.164, 2.894, 13.033], [7.596, 10.113, 12.426], [1.182, 9.364, 14.64], [9.328, 4.433, 17.375], [3.588, 4.138, 17.246], [6.026, 1.743, 10.624], [3.782, 2.76, 13.315], [7.167, 0.63, 19.241], [8.477, 9.594, 17.296], [5.689, 9.486, 17.686], [9.833, 0.323, 19.098], [0.51, 5.436, 13.292], [9.149, 7.115, 16.509], [4.478, 8.044, 14.509], [6.793, 6.447, 15.464], [0.675, 2.214, 15.541], [5.424, 6.1, 17.613]]}, "structure_after_r2SCAN": {"cell_angstrom": [10.5, 10.5, 31.0], "elements": "O O O Si O O O Si Si Si O O O O Si O O O O O O O O O O Si Si O O O Si Si O Si O O Si O O O Si Si Si O Si O O Si O O O O O O O O Si O Si O O Si Si O Si O Si Si O Si O O O Hf O O Hf O O Hf O O O Hf O O Hf Hf Hf O O Hf Hf O O O Hf Hf O O O O O O O Hf O Hf Hf Hf O O O O O O O Hf O O Hf O O Hf O Hf O O O Hf Hf O Hf O O O O O O O O Hf Hf O Ba Ba Tl O O O Tl Tl Ba Tl Tl O Ba O O Ba O O Ba Tl O", "tags": "100111011010110110000010100110101110001000001010011100100010110000110111221221111112122221112211212222122111121212221111221121111111212112222121111111111111111111111", "positions_angstrom": [[7.941, 0.352, 14.86], [8.244, 7.063, 5.308], [1.873, 1.411, 7.128], [0.312, 6.796, 16.744], [0.496, 5.474, 17.709], [2.512, 6.211, 10.243], [1.326, 9.439, 7.397], [6.825, 6.055, 10.969], [0.11, 3.063, 9.519], [7.905, 9.722, 8.604], [5.963, 4.119, 14.334], [9.821, 8.393, 6.587], [7.51, 7.447, 11.552], [0.657, 8.214, 17.528], [4.308, 3.884, 6.517], [10.303, 2.265, 10.854], [3.895, 4.141, 10.68], [9.495, 9.501, 8.934], [7.973, 9.884, 5.393], [5.726, 4.216, 5.794], [7.394, 2.097, 5.661], [3.8, 10.243, 7.622], [9.736, 0.89, 12.976], [7.485, 3.846, 7.71], [7.508, 5.859, 9.527], [7.238, 3.66, 6.097], [0.405, 1.994, 6.877], [7.436, 2.275, 12.974], [6.957, 4.759, 11.91], [1.698, 5.361, 7.864], [4.108, 7.988, 12.888], [2.68, 9.256, 8.245], [1.738, 3.391, 9.4], [0.444, 1.689, 12.235], [8.554, 4.566, 13.98], [7.784, 0.582, 7.723], [1.443, 4.853, 6.333], [3.001, 4.612, 5.823], [3.754, 6.39, 12.491], [8.394, 4.509, 5.319], [8.338, 4.94, 8.568], [3.43, 1.327, 7.517], [1.965, 6.646, 8.803], [0.536, 7.417, 8.86], [6.85, 8.961, 11.496], [4.382, 4.26, 8.121], [9.57, 4.311, 9.473], [0.031, 8.687, 7.989], [7.431, 8.528, 7.565], [2.481, 9.679, 9.802], [4.144, 0.584, 11.508], [5.368, 8.62, 12.04], [0.649, 3.451, 6.24], [0.347, 5.81, 5.53], [6.999, 9.567, 9.948], [4.195, 2.248, 6.43], [9.213, 5.822, 5.845], [9.158, 5.789, 7.472], [3.885, 5.758, 11.006], [9.852, 1.128, 5.997], [2.839, 8.853, 12.288], [8.165, 0.832, 13.37], [8.248, 0.815, 6.169], [3.086, 7.684, 8.184], [8.273, 8.459, 6.15], [10.147, 2.132, 8.272], [2.828, 10.226, 11.327], [3.388, 3.472, 9.286], [3.798, 1.894, 8.989], [7.223, 3.909, 13.39], [1.511, 0.529, 11.841], [5.289, 6.329, 10.48], [9.11, 0.091, 23.194], [5.186, 8.927, 23.895], [7.183, 6.808, 19.245], [3.912, 1.785, 25.093], [5.385, 5.248, 23.582], [1.812, 1.834, 17.793], [9.421, 7.025, 22.755], [3.743, 3.247, 21.032], [7.736, 8.594, 20.931], [9.894, 4.952, 21.459], [2.116, 6.877, 19.433], [2.806, 6.81, 24.839], [10.044, 6.968, 19.846], [1.018, 3.461, 23.4], [5.279, 1.715, 23.552], [7.74, 0.048, 24.73], [0.348, 5.457, 23.382], [10.246, 9.211, 21.241], [2.016, -0.174, 19.566], [8.714, -0.061, 20.576], [2.566, 3.464, 24.702], [3.366, 8.765, 25.288], [8.91, 2.922, 22.963], [7.12, 6.015, 22.513], [10.447, 1.659, 23.659], [3.481, -0.223, 21.099], [5.985, 7.196, 24.384], [6.834, 5.035, 25.08], [3.772, 3.368, 23.057], [6.3, 3.433, 23.175], [5.617, 1.489, 17.412], [8.7, 8.569, 24.693], [1.111, 7.406, 23.93], [0.83, 5.281, 19.89], [4.942, 1.528, 21.345], [6.1, 8.556, 19.474], [8.89, 3.209, 20.967], [7.961, 6.67, 24.254], [3.111, 1.318, 15.154], [9.108, 1.718, 25.212], [5.046, 3.271, 19.417], [1.435, 1.794, 25.264], [1.536, 5.219, 25.143], [1.09, -0.198, 23.724], [4.868, 8.649, 21.539], [8.373, 6.544, 20.915], [10.183, 1.516, 21.263], [1.815, 5.69, 21.723], [10.197, 8.898, 23.131], [3.839, 6.838, 23.181], [7.622, 1.754, 20.432], [5.912, 1.328, 19.343], [6.123, -0.895, 25.47], [5.808, 5.263, 19.417], [10.192, 3.36, 19.378], [2.433, 1.623, 21.229], [4.67, 5.144, 21.267], [3.411, 6.975, 21.143], [1.117, 1.781, 19.684], [1.404, 6.648, 15.513], [7.872, 3.361, 24.578], [7.62, 4.589, 20.157], [6.403, -0.014, 23.166], [2.249, 8.627, 21.339], [2.219, 3.707, 19.771], [6.633, 1.8, 25.06], [9.264, 5.094, 24.59], [3.789, -0.012, 23.216], [3.991, 5.076, 25.101], [0.854, 8.607, 19.658], [2.665, 0.184, 24.863], [4.664, -0.287, 19.438], [3.613, 7.123, 17.116], [5.426, -0.035, 15.388], [2.856, -0.145, 17.364], [4.661, 7.014, 19.488], [1.045, 2.902, 13.078], [7.487, 10.146, 12.384], [1.436, 9.14, 14.595], [9.041, 3.98, 17.349], [3.946, 3.231, 16.891], [6.075, 1.793, 10.609], [3.71, 2.599, 13.246], [7.268, -0.253, 19.073], [8.677, 9.471, 17.027], [5.996, 8.493, 17.376], [9.987, -0.131, 19.034], [0.31, 5.326, 13.588], [9.315, 6.92, 16.124], [4.326, 8.08, 14.453], [6.862, 6.276, 15.684], [0.801, 1.829, 15.616], [5.406, 5.252, 17.484]]}, "run_times": ["melt and quench of 2 cells with the learned potential PET-MAD, 64 runs (165 atoms): 3,746 to 5,618 s each on 4 vCPUs (AMD EPYC).", "r²SCAN relaxation, 124 runs (165 atoms): 135 to 843 s each on 16 vCPUs (AMD EPYC, Intel Xeon).", "HSE06 single point, 4 runs (165 atoms): 507 to 550 s each on 16 vCPUs (AMD EPYC)."]}